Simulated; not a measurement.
{"formula": "C9H17NO3", "space_group": "P-1", "property": "spin–orbit splittings at the band edges", "method": {"name": "r²SCAN with spin–orbit coupling", "program": "dft", "known_error": "In our tests on 11 semiconductors with no atom heavier than tellurium, r²SCAN's split-off energies were typically 5% under the measured ones (in Carrier and Wei, arXiv:cond-mat/0403409), while its gaps are usually too narrow, and its spin splittings have had only one test against measurement (Sakano et al., arXiv:1205.3005)."}, "notes": ["The bands, and so the gap, were made self-consistent with spin–orbit coupling, with no atom moved.", "The crystal has an inversion, which with time reversal keeps every level twofold, so no band's spins are split.", "Coordinates of k are in the reciprocal axes of the conventional cell.", "The remaining notes are on the crystal's structure and ground state.", "In a crystal of molecules, the gap in r²SCAN+rVV10 was typically 35 to 45% narrower than by G₀W₀ in our tests."], "structure": {"cell": {"a": 6.19, "b": 8.719, "c": 9.526, "alpha": 66.33, "beta": 88.86, "gamma": 77.05}, "sites": [["C", "2i", 0.0151, 0.2429, 0.1734], ["C", "2i", 0.049, 0.0479, 0.2535], ["C", "2i", 0.2181, 0.6677, 0.9069], ["C", "2i", 0.2616, 0.6967, 0.0498], ["C", "2i", 0.2835, 0.9552, 0.328], ["C", "2i", 0.3002, 0.3069, 0.6212], ["C", "2i", 0.3043, 0.7698, 0.4403], ["C", "2i", 0.3769, 0.1613, 0.7759], ["C", "2i", 0.4554, 0.3083, 0.4941], ["H", "2i", -0.0238, 0.7055, 0.1473], ["H", "2i", 0.0069, -0.0047, 0.1736], ["H", "2i", 0.0664, 0.9797, 0.6555], ["H", "2i", 0.0834, 0.4165, 0.2382], ["H", "2i", 0.1366, 0.2744, 0.0864], ["H", "2i", 0.133, 0.3025, 0.5901], ["H", "2i", 0.1929, 0.7656, 0.5314], ["H", "2i", 0.2384, 0.8344, 0.0221], ["H", "2i", 0.2413, 0.529, 0.9395], ["H", "2i", 0.2518, 0.6996, 0.379], ["H", "2i", 0.2775, 0.4249, 0.6409], ["H", "2i", 0.3415, 0.7108, 0.8246], ["H", "2i", 0.3314, 0.0264, 0.39], ["H", "2i", 0.4077, 0.2344, 0.4355], ["H", "2i", 0.3871, 0.0442, 0.097], ["H", "2i", 0.4339, 0.6344, 0.0966], ["H", "2i", 0.4318, 0.4397, 0.4068], ["O", "2i", 0.0551, 0.3008, 0.2881], ["O", "2i", 0.1241, 0.6244, 0.1689], ["O", "2i", 0.2674, 0.1549, 0.89], ["N", "2i", 0.4384, 0.9586, 0.2081]], "relaxed_in": "r²SCAN+rVV10", "starting_structure": "a measured one from the Crystallography Open Database"}, "values": {"r²SCAN_gap_without_the_coupling_eV": 4.99, "r²SCAN_gap_with_the_coupling_eV": 4.99, "valence_top_at": "zone-boundary point k = (0, 0.5, 0.5)", "conduction_bottom_at": "near k = (0.47, 0.29, −0.18)", "valence_spin_splitting_meV": 0, "valence_spin_splitting_coefficient_α_eV_Å": 0, "conduction_spin_splitting_meV": 0, "conduction_spin_splitting_coefficient_α_eV_Å": 0}, "ground_state": {"method": "r²SCAN+rVV10", "program": "dft", "energy_above_hull_meV_per_atom": 104, "magnetic_order": "none"}, "notes_on_the_results": {"notes": ["Without the coupling, neither edge is a threefold level that lies clear of the other bands, so no split-off energy is given."]}, "run_times": {"this_property": ["r²SCAN single point, 2 runs (60 atoms): 6 s (24 k-points) and 14 s (96 k-points) on 16 vCPUs (AMD EPYC).", "r²SCAN single point with band energies, 2 runs (60 atoms, 24 k-points): 17 s (bands at 75 k-points) and 22 s (bands at 117 k-points) on 16 vCPUs (AMD EPYC).", "r²SCAN+SOC single point with band energies (60 atoms, 24 k-points, with a search for the band edges over many further k-points): 22 s on 16 vCPUs (AMD EPYC).", "Together these used 22 vCPU-minutes."]}}